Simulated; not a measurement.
{"formula": "C13H9N3O6S4", "space_group": "P-1", "property": "relaxed structure and formation energy", "method": {"name": "r²SCAN+rVV10", "program": "dft", "known_error": "On molecular and organic crystals with hydrogen in our tests, none with a Hubbard U, it put 14 formation energies 0.1 eV per atom below their measured enthalpies, and made volumes 5% too small, on average. Its competing phases and elements may have used any of our builds. Put on one zero, their energies agreed within 0.13 meV per atom in nine of ten, but about one magnetic run in fifty ended in another state."}, "notes": ["The hull is built from a list of measured and predicted phases of these elements, in the same method. Most of those were relaxed by a learned potential and then loosely by DFT, which in a few left the potential's cell as it was.", "The formation energy leaves out zero-point energy, which matters with so much hydrogen.", "The cohesive energy is relative to free atoms, and not to free molecules.", "An organic compound can lie far above the hull and still keep, since its bonds change only over high barriers.", "The groups are judged by their atoms' distances, and leave out bonds to metals.", "A label such as C1 counts that element's sites, in the structure's order.", "The formation energy is relative to graphite, H₂ molecules, O₂ molecules, N₂ molecules and orthorhombic S₈.", "Our list of phases has no other structure of this formula, so none was compared."], "caution": "Some of these results are doubtful; see the notes after them.", "structure": {"cell": {"a": 7.872, "b": 9.564, "c": 11.382, "alpha": 88.64, "beta": 73.67, "gamma": 76.46}, "sites": [["C", "2i", 0.0309, 0.1795, 0.1499], ["C", "2i", 0.0559, 0.3497, 0.2945], ["C", "2i", 0.056, 0.975, 0.4434], ["C", "2i", 0.0813, 0.4761, 0.9565], ["C", "2i", 0.1291, 0.2619, 0.1884], ["C", "2i", 0.1192, 0.6522, 0.6363], ["C", "2i", 0.1451, 0.8165, 0.7777], ["C", "2i", 0.1916, 0.8595, 0.2254], ["C", "2i", 0.2288, 0.7334, 0.6671], ["C", "2i", 0.3314, 0.3575, 0.7643], ["C", "2i", 0.3154, 0.9263, 0.2419], ["C", "2i", 0.4051, 0.446, 0.8129], ["C", "2i", 0.4226, 0.7205, 0.5952], ["H", "2i", 0.0893, 0.1138, 0.0658], ["H", "2i", 0.1327, 0.4149, 0.3239], ["H", "2i", 0.2048, 0.8026, 0.141], ["H", "2i", 0.4007, 0.2887, 0.6827], ["H", "2i", 0.4416, 0.9295, 0.1739], ["H", "2i", 0.4357, 0.814, 0.5391], ["H", "2i", 0.4734, 0.6245, 0.535], ["H", "2i", 0.5086, 0.7167, 0.6558], ["H", "2i", 0.4579, 0.5402, 0.2244], ["O", "2i", 0.1609, 0.4367, 0.5344], ["O", "2i", 0.1964, 0.927, 0.9372], ["O", "2i", 0.2685, 0.6056, 0.4302], ["O", "2i", 0.3658, 0.9462, 0.7539], ["O", "2i", 0.3776, 0.1793, 0.0221], ["O", "2i", 0.4004, 0.3277, 0.1553], ["N", "2i", 0.1894, 0.5579, 0.5258], ["N", "2i", 0.2435, 0.902, 0.8261], ["N", "2i", 0.3153, 0.2549, 0.1169], ["S", "2i", -0.0022, 0.8673, 0.3461], ["S", "2i", 0.1107, 0.3489, 0.8407], ["S", "2i", 0.2728, 0.5434, 0.947], ["S", "2i", 0.2699, 0.0138, 0.3829]], "relaxed_in": "r²SCAN+rVV10", "before_relaxation": {"source": "a measured one from the Crystallography Open Database", "space_group": "P-1", "cell": {"a": 8.396, "b": 9.422, "c": 11.467, "alpha": 86.42, "beta": 69.55, "gamma": 81.03}, "sites": [["C", "2i", 0.0368, 0.174, 0.1536], ["C", "2i", 0.0475, 0.3421, 0.3009], ["C", "2i", 0.0569, 0.9717, 0.4462], ["C", "2i", 0.0768, 0.4756, 0.957], ["C", "2i", 0.1253, 0.2571, 0.1969], ["C", "2i", 0.1261, 0.6612, 0.6368], ["C", "2i", 0.1362, 0.8234, 0.7795], ["C", "2i", 0.2015, 0.8455, 0.234], ["C", "2i", 0.228, 0.7421, 0.6721], ["C", "2i", 0.3185, 0.3502, 0.7702], ["C", "2i", 0.3209, 0.9145, 0.2466], ["C", "2i", 0.3935, 0.4384, 0.8143], ["C", "2i", 0.4182, 0.7345, 0.608], ["H", "2i", 0.0923, 0.1175, 0.0809], ["H", "2i", 0.11, 0.4001, 0.3286], ["H", "2i", 0.2226, 0.7931, 0.1606], ["H", "2i", 0.3818, 0.2929, 0.6991], ["H", "2i", 0.4298, 0.9131, 0.1827], ["H", "2i", 0.4492, 0.8086, 0.5419], ["H", "2i", 0.4615, 0.6392, 0.5708], ["H", "2i", 0.4789, 0.7452, 0.6666], ["H", "2i", 0.4877, 0.555, 0.2242], ["O", "2i", 0.1596, 0.4519, 0.5306], ["O", "2i", 0.1834, 0.9226, 0.9418], ["O", "2i", 0.3055, 0.6202, 0.433], ["O", "2i", 0.3334, 0.9811, 0.7531], ["O", "2i", 0.3767, 0.1828, 0.0346], ["O", "2i", 0.389, 0.3231, 0.1735], ["N", "2i", 0.2036, 0.5709, 0.5252], ["N", "2i", 0.2255, 0.9156, 0.8284], ["N", "2i", 0.3111, 0.2537, 0.1298], ["S", "2i", 0.005, 0.8536, 0.3559], ["S", "2i", 0.1002, 0.3437, 0.8478], ["S", "2i", 0.2674, 0.5412, 0.9442], ["S", "2i", 0.2708, 0.0082, 0.3847]]}}, "values": {"formation_energy_eV_per_atom": 0.006, "energy_above_hull_meV_per_atom": 541, "cohesive_energy_eV_per_atom": 4.71, "band_gap_eV": 0.41, "gap_is_direct": false, "least_direct_gap_eV": 0.43, "density_g_per_cm3": 1.79, "volume_Å3_per_atom": 11.41, "magnetic_order": "none", "covalent_groups_of_non_metals_per_formula_unit": {"C7H5N3O6": 1, "C6H4S4": 1}, "dimensions_of_bonding": 0, "is_polar": false, "nearest_neighbours_Å": {"C–H": 1.08, "O–N": 1.22, "C–C": 1.34, "C–S": 1.73}, "neighbours": {"C1 and C2": "1 H at 1.08 Å and 2 C at 1.38 to 1.39 Å (C–C–C 117 to 118°)", "C3 and C4": "1 C at 1.36 to 1.37 Å and 2 S at 1.74 to 1.75 Å", "C5, C6 and C7": "2 C at 1.38 to 1.41 Å and 1 N at 1.45 to 1.46 Å", "C8, C10, C11 and C12": "1 H at 1.08 Å, 1 C at 1.34 Å and 1 S at 1.73 Å (C–C–S 117 to 118°)", "C9": "3 C (1 at 1.40, 1 at 1.41 and 1 at 1.49 Å)", "C13": "3 H (1 at 1.08 and 2 at 1.09 Å) and 1 C at 1.49 Å", "H1, H2, H3, H4, H5, H6, H7, H8 and H9": "1 C at 1.08 to 1.09 Å", "O1, O2, O3, O4, O5 and O6": "1 N at 1.22 to 1.23 Å", "N1, N2 and N3": "2 O at 1.22 to 1.23 Å (124° apart) and 1 C at 1.45 to 1.46 Å", "S1, S2, S3 and S4": "2 C at 1.73 to 1.75 Å (95° apart)"}, "lowest_mixture_of_other_formulas": [{"formula": "NH4HCO3", "space_group": "Pccn", "share_of_atoms": 0.429, "formation_energy_eV_per_atom": -0.965, "structure_is_from": "the Materials Project"}, {"formula": "C", "share_of_atoms": 0.286}, {"formula": "C3H3O3N3", "space_group": "C2/c", "share_of_atoms": 0.171, "formation_energy_eV_per_atom": -0.711, "structure_is_from": "the Materials Project"}, {"formula": "S", "share_of_atoms": 0.114}], "energy_above_that_mixture_meV_per_atom": 541}, "measured": ["Measured at 95 K: a = 8.396 Å, b = 9.422 Å, c = 11.467 Å, α = 86.42°, β = 69.55° and γ = 81.03° (Landenberger and Matzger, Crystal Growth & Design, 2010; COD 4502161). The relaxed volume is 4.9% smaller. In the measured cell, the relaxed fractional coordinates put the farthest atom 0.41 Å from its measured place."], "notes_on_the_results": {"notes": ["DFT reaches this structure both by itself and after a learned potential has taken the relaxation's first steps. No distortion of lower symmetry was looked for, except any that an order of spins or orbitals brings, so the crystal may be unstable against one.", "With a gap as narrow as this crystal's, r²SCAN+rVV10 can put the wrong valley lowest, as it does in Ge.", "Its cell's a ends 6% shorter than in the measured structure from which it began. The calculation leaves out thermal and zero-point expansion.", "The strongest bonds, judged by their lengths, form separate C₇H₅O₆N₃ and C₆H₄S₄ groups, and the shortest contact between those is H–O at 2.18 Å. That joins two of one kind of part, and not parts of different kinds. Between atoms other than H it is O–O at 2.85 Å.", "No moments survive from a start with parallel spins.", "The band gap is indirect, from the zone-boundary point k = (0.5, 0, 0) to the zone-boundary point k = (0, 0, 0.5). The least direct gap lies at the zone-boundary point k = (0.5, 0, 0). Here k is in the reciprocal axes of the conventional cell.", "In r²SCAN+rVV10, a gap as narrow as this crystal's is often half the real one, or less."]}, "run_times": {"relaxation_and_ground_state": ["The learned potential PET-MAD, first guess at the structure, which DFT may not use (70 atoms): 49 s on 4 vCPUs (AMD EPYC).", "r²SCAN+rVV10 single point, 2 runs (70 atoms, 12 k-points, spin-polarised): 22 to 36 s each on 16 vCPUs (Intel Xeon).", "r²SCAN+rVV10 relaxation, 5 runs (70 atoms): from 15 s (32 k-points, 2 steps) to 2.0 min (24 k-points, 17 steps) on 16 vCPUs, summing to 4.5 min.", "r²SCAN+rVV10 single point with band energies, 3 runs (70 atoms, 32 k-points): from 16 s (bands at 15 k-points) to 77 s (bands at 132 k-points) on 16 vCPUs (Intel Xeon), summing to 2.1 min.", "Together these used 2.1 vCPU-hours."]}}